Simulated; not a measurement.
{"material": "amorphous Ga₀.₆Ge₀.₄O₁.₂₄N₀.₃₁ on GaN", "family": "amorphous insulators on GaN and silicon carbide", "design": {"channel": "GaN", "host": "Ga", "guest": "Ge", "share": 0.4, "nitrogen": 0.2}, "what": "one periodic stack of amorphous Ga₀.₆Ge₀.₄O₁.₂₄N₀.₃₁ and GaN(0001), with two interfaces", "formula": "Ga150Ge20H18N136O70", "method": "Quenched from the melt with the learned potential PET-MAD, and partly relaxed in r²SCAN with the channel's inner planes held. The barriers use this stack's line-up, HSE06 edges for the channel, and dielectric-dependent PBE0 edges for the vibrating glass. The channel is two mirrored halves, whose backs are capped with hydrogen and face each other across a gap.", "check_against_measurements": {"summary": "Barriers for holes were compared with 18 photoemission values from three groups, mostly of simple oxides on GaN. A change of insulator within one group's values was 0.63 eV off, against 1.03 eV for predicting no change, but among the metal oxides alone it was hardly better than predicting no change. Barriers for electrons failed the same check (1.6 eV off, no better than no change), and oxynitrides, the interface's own dipole and the other properties are unchecked.", "properties": {"barrier for holes": {"bar": "missed, with an error in a change of 0.63 eV, where 0.5 was allowed and predicting no change gives 1.03", "least_change_taken_as_resolved": "0.65 eV"}}, "failed": {"barrier for electrons": "an error in a change of 1.63 eV, against a bar of 0.50 and 1.60 for predicting no change"}}, "known_limit": "Against 12 measured cases on GaN and SiC, ten of this method's conduction edges were within about 0.8 eV, as often high as low. MgO's was about 3 eV too low, and that of an oxide of Al and Ti 1.5 eV too high. So a change in the barrier for electrons between insulators was no better than predicting none.", "caveats": ["By our own rule, a cell is partly crystallised if its cations' strongest Bragg peak is over half a perfect crystal's. Glassy ones have 0.15 to 0.4 of it, and some lie between.", "The hybrid's gaps of these glasses can miss those of real films by about 2 eV either way. Silica's is 9.9 eV against a measured 8.9 (Afanas'ev and Stesmans, 2000), and MgO's barriers on GaN are 2.3 eV for holes and 0.1 for electrons, against a measured 1.2 and 2.8 (Supardan and colleagues, 2019)."], "against_photoemission": "This very pair wasn't compared. In the check's Ga₂O₃ on GaN, the insulator's conduction edge over the channel's valence edge is 0.38 eV below one group's measured value, and the barrier for holes is within 0.1 eV of one group's measured value. Nitrogen moves the valence edge, and this design may miss by another amount.", "quench_ps": 14.7, "partly_crystallised": false, "strongest_bragg_peak_of_the_cations": 0.197, "barriers_ev": {"electrons": 0.658, "holes": 0.45}, "r2scan_gap_at_one_k_point_ev": 1.018, "largest_force_left_ev_angstrom": 0.098, "structure_from_learned_potential": {"lattice_angstrom": [[9.567, 5.524, 0.0], [-9.567, 5.524, 0.0], [0.0, 0.0, 46.344]], "sites_fractional": [["Ga", 0.0041, 0.5129, 0.6092], ["Ga", 0.1595, 0.8304, 0.6085], ["Ga", 0.0009, 0.0045, 0.6048], ["Ga", 0.1742, 0.3395, 0.607], ["Ga", 0.3306, 0.6679, 0.6056], ["Ga", 0.3369, 0.1652, 0.6067], ["Ga", 0.5029, 0.4998, 0.6036], ["Ga", 0.6591, 0.8311, 0.6061], ["Ga", 0.4973, 0.9973, 0.6026], ["Ga", 0.6719, 0.3359, 0.6028], ["Ga", 0.8321, 0.6718, 0.6043], ["Ga", 0.8346, 0.1705, 0.6071], ["N", 0.1668, 0.6698, 0.5911], ["N", 0.3322, 1.0, 0.591], ["N", 0.1709, 0.1708, 0.5934], ["N", 0.336, 0.5026, 0.5914], ["N", 0.4977, 0.8319, 0.5907], ["N", 0.5019, 0.3318, 0.5908], ["N", 0.6653, 0.6703, 0.5907], ["N", 0.8306, 0.0008, 0.5938], ["N", 0.6692, 0.165, 0.591], ["N", 0.8356, 0.5043, 0.5917], ["N", 0.999, 0.8397, 0.5916], ["N", 0.003, 0.3365, 0.5937], ["Ga", 0.1662, 0.6671, 0.5499], ["Ga", 0.3323, 0.9996, 0.5495], ["Ga", 0.1682, 0.168, 0.55], ["Ga", 0.3333, 0.5006, 0.5495], ["Ga", 0.4992, 0.8323, 0.549], ["Ga", 0.4998, 0.3326, 0.5491], ["Ga", 0.6666, 0.6673, 0.549], ["Ga", 0.8325, 0.0001, 0.5501], ["Ga", 0.6673, 0.166, 0.549], ["Ga", 0.835, 0.501, 0.5495], ["Ga", 0.001, 0.8342, 0.5496], ["Ga", 0.0007, 0.3345, 0.5508], ["N", 0.0, 0.5, 0.5356], ["N", 0.1667, 0.8333, 0.5356], ["N", 0.0, 0.0, 0.5356], ["N", 0.1667, 0.3333, 0.5356], ["N", 0.3333, 0.6667, 0.5356], ["N", 0.3333, 0.1667, 0.5356], ["N", 0.5, 0.5, 0.5356], ["N", 0.6667, 0.8333, 0.5356], ["N", 0.5, 0.0, 0.5356], ["N", 0.6667, 0.3333, 0.5356], ["N", 0.8333, 0.6667, 0.5356], ["N", 0.8333, 0.1667, 0.5356], ["Ga", 0.0, 0.5, 0.4933], ["Ga", 0.1667, 0.8333, 0.4933], ["Ga", 0.0, 0.0, 0.4933], ["Ga", 0.1667, 0.3333, 0.4933], ["Ga", 0.3333, 0.6667, 0.4933], ["Ga", 0.3333, 0.1667, 0.4933], ["Ga", 0.5, 0.5, 0.4933], ["Ga", 0.6667, 0.8333, 0.4933], ["Ga", 0.5, 0.0, 0.4933], ["Ga", 0.6667, 0.3333, 0.4933], ["Ga", 0.8333, 0.6667, 0.4933], ["Ga", 0.8333, 0.1667, 0.4933], ["N", 0.1667, 0.6667, 0.4795], ["N", 0.3333, 1.0, 0.4795], ["N", 0.1667, 0.1667, 0.4795], ["N", 0.3333, 0.5, 0.4795], ["N", 0.5, 0.8333, 0.4795], ["N", 0.5, 0.3333, 0.4795], ["N", 0.6667, 0.6667, 0.4795], ["N", 0.8333, 1.0, 0.4795], ["N", 0.6667, 0.1667, 0.4795], ["N", 0.8333, 0.5, 0.4795], ["N", 0.0, 0.8333, 0.4795], ["N", 1.0, 0.3333, 0.4795], ["Ga", 0.1667, 0.6667, 0.4373], ["Ga", 0.3333, 1.0, 0.4373], ["Ga", 0.1667, 0.1667, 0.4373], ["Ga", 0.3333, 0.5, 0.4373], ["Ga", 0.5, 0.8333, 0.4373], ["Ga", 0.5, 0.3333, 0.4373], ["Ga", 0.6667, 0.6667, 0.4373], ["Ga", 0.8333, 1.0, 0.4373], ["Ga", 0.6667, 0.1667, 0.4373], ["Ga", 0.8333, 0.5, 0.4373], ["Ga", 0.0, 0.8333, 0.4373], ["Ga", 1.0, 0.3333, 0.4373], ["N", 0.0, 0.5, 0.4235], ["N", 0.1667, 0.8333, 0.4235], ["N", 0.0, 0.0, 0.4235], ["N", 0.1667, 0.3333, 0.4235], ["N", 0.3333, 0.6667, 0.4235], ["N", 0.3333, 0.1667, 0.4235], ["N", 0.5, 0.5, 0.4235], ["N", 0.6667, 0.8333, 0.4235], ["N", 0.5, 0.0, 0.4235], ["N", 0.6667, 0.3333, 0.4235], ["N", 0.8333, 0.6667, 0.4235], ["N", 0.8333, 0.1667, 0.4235], ["Ga", 0.0, 0.5, 0.3813], ["Ga", 0.1667, 0.8333, 0.3813], ["Ga", 0.0, 0.0, 0.3813], ["Ga", 0.1667, 0.3333, 0.3813], ["Ga", 0.3333, 0.6667, 0.3813], ["Ga", 0.3333, 0.1667, 0.3813], ["Ga", 0.5, 0.5, 0.3813], ["Ga", 0.6667, 0.8333, 0.3813], ["Ga", 0.5, 0.0, 0.3813], ["Ga", 0.6667, 0.3333, 0.3813], ["Ga", 0.8333, 0.6667, 0.3813], ["Ga", 0.8333, 0.1667, 0.3813], ["N", 0.1667, 0.6667, 0.3674], ["N", 0.3333, 1.0, 0.3674], ["N", 0.1667, 0.1667, 0.3674], ["N", 0.3333, 0.5, 0.3674], ["N", 0.5, 0.8333, 0.3674], ["N", 0.5, 0.3333, 0.3674], ["N", 0.6667, 0.6667, 0.3674], ["N", 0.8333, 1.0, 0.3674], ["N", 0.6667, 0.1667, 0.3674], ["N", 0.8333, 0.5, 0.3674], ["N", 0.0, 0.8333, 0.3674], ["N", 1.0, 0.3333, 0.3674], ["H", 0.3333, 1.0, 0.3454], ["H", 0.1667, 0.1667, 0.3454], ["H", 0.3333, 0.5, 0.3454], ["H", 0.5, 0.8333, 0.3454], ["H", 0.6667, 0.6667, 0.3454], ["H", 0.6667, 0.1667, 0.3454], ["H", 0.8333, 0.5, 0.3454], ["H", 0.0, 0.8333, 0.3454], ["H", 1.0, 0.3333, 0.3454], ["Ga", 0.9983, 0.5026, 0.0012], ["Ga", 0.1686, 0.829, 0.0018], ["Ga", 0.0014, 0.9957, 0.0002], ["Ga", 0.1678, 0.3291, 0.9998], ["Ga", 0.3303, 0.6602, 0.9995], ["Ga", 0.3339, 0.1619, 0.0023], ["Ga", 0.496, 0.4946, 0.0002], ["Ga", 0.6626, 0.8312, 0.0007], ["Ga", 0.5016, 0.9964, 0.0019], ["Ga", 0.6692, 0.3364, 0.0007], ["Ga", 0.8283, 0.6647, 0.0034], ["Ga", 0.8325, 0.159, 0.9982], ["N", 0.1659, 0.6625, 0.0148], ["N", 0.3336, 0.9961, 0.0153], ["N", 0.1668, 0.1637, 0.0139], ["N", 0.3298, 0.4945, 0.0147], ["N", 0.4955, 0.8273, 0.0146], ["N", 0.5007, 0.3298, 0.0146], ["N", 0.6606, 0.6641, 0.0144], ["N", 0.8336, 0.9977, 0.0135], ["N", 0.6721, 0.168, 0.0126], ["N", 0.8328, 0.4995, 0.0154], ["N", 0.0009, 0.8294, 0.0143], ["N", 0.9973, 0.3301, 0.0109], ["Ga", 0.1674, 0.6663, 0.0565], ["Ga", 0.3334, 0.9995, 0.0569], ["Ga", 0.1668, 0.1666, 0.0561], ["Ga", 0.3331, 0.4997, 0.0561], ["Ga", 0.4989, 0.8317, 0.0563], ["Ga", 0.5004, 0.3335, 0.0564], ["Ga", 0.6649, 0.6662, 0.0564], ["Ga", 0.8333, 0.9998, 0.0559], ["Ga", 0.6679, 0.1673, 0.0557], ["Ga", 0.8333, 0.4997, 0.057], ["Ga", 0.0008, 0.8333, 0.0565], ["Ga", 0.9997, 0.3327, 0.0553], ["N", 0.0, 0.5, 0.0699], ["N", 0.1667, 0.8333, 0.0699], ["N", 0.0, 0.0, 0.0699], ["N", 0.1667, 0.3333, 0.0699], ["N", 0.3333, 0.6667, 0.0699], ["N", 0.3333, 0.1667, 0.0699], ["N", 0.5, 0.5, 0.0699], ["N", 0.6667, 0.8333, 0.0699], ["N", 0.5, 0.0, 0.0699], ["N", 0.6667, 0.3333, 0.0699], ["N", 0.8333, 0.6667, 0.0699], ["N", 0.8333, 0.1667, 0.0699], ["Ga", 0.0, 0.5, 0.1121], ["Ga", 0.1667, 0.8333, 0.1121], ["Ga", 0.0, 0.0, 0.1121], ["Ga", 0.1667, 0.3333, 0.1121], ["Ga", 0.3333, 0.6667, 0.1121], ["Ga", 0.3333, 0.1667, 0.1121], ["Ga", 0.5, 0.5, 0.1121], ["Ga", 0.6667, 0.8333, 0.1121], ["Ga", 0.5, 0.0, 0.1121], ["Ga", 0.6667, 0.3333, 0.1121], ["Ga", 0.8333, 0.6667, 0.1121], ["Ga", 0.8333, 0.1667, 0.1121], ["N", 0.1667, 0.6667, 0.1259], ["N", 0.3333, 1.0, 0.1259], ["N", 0.1667, 0.1667, 0.1259], ["N", 0.3333, 0.5, 0.1259], ["N", 0.5, 0.8333, 0.1259], ["N", 0.5, 0.3333, 0.1259], ["N", 0.6667, 0.6667, 0.1259], ["N", 0.8333, 1.0, 0.1259], ["N", 0.6667, 0.1667, 0.1259], ["N", 0.8333, 0.5, 0.1259], ["N", 0.0, 0.8333, 0.1259], ["N", 1.0, 0.3333, 0.1259], ["Ga", 0.1667, 0.6667, 0.1681], ["Ga", 0.3333, 1.0, 0.1681], ["Ga", 0.1667, 0.1667, 0.1681], ["Ga", 0.3333, 0.5, 0.1681], ["Ga", 0.5, 0.8333, 0.1681], ["Ga", 0.5, 0.3333, 0.1681], ["Ga", 0.6667, 0.6667, 0.1681], ["Ga", 0.8333, 1.0, 0.1681], ["Ga", 0.6667, 0.1667, 0.1681], ["Ga", 0.8333, 0.5, 0.1681], ["Ga", 0.0, 0.8333, 0.1681], ["Ga", 1.0, 0.3333, 0.1681], ["N", 0.0, 0.5, 0.1819], ["N", 0.1667, 0.8333, 0.1819], ["N", 0.0, 0.0, 0.1819], ["N", 0.1667, 0.3333, 0.1819], ["N", 0.3333, 0.6667, 0.1819], ["N", 0.3333, 0.1667, 0.1819], ["N", 0.5, 0.5, 0.1819], ["N", 0.6667, 0.8333, 0.1819], ["N", 0.5, 0.0, 0.1819], ["N", 0.6667, 0.3333, 0.1819], ["N", 0.8333, 0.6667, 0.1819], ["N", 0.8333, 0.1667, 0.1819], ["Ga", 0.0, 0.5, 0.2242], ["Ga", 0.1667, 0.8333, 0.2242], ["Ga", 0.0, 0.0, 0.2242], ["Ga", 0.1667, 0.3333, 0.2242], ["Ga", 0.3333, 0.6667, 0.2242], ["Ga", 0.3333, 0.1667, 0.2242], ["Ga", 0.5, 0.5, 0.2242], ["Ga", 0.6667, 0.8333, 0.2242], ["Ga", 0.5, 0.0, 0.2242], ["Ga", 0.6667, 0.3333, 0.2242], ["Ga", 0.8333, 0.6667, 0.2242], ["Ga", 0.8333, 0.1667, 0.2242], ["N", 0.1667, 0.6667, 0.238], ["N", 0.3333, 1.0, 0.238], ["N", 0.1667, 0.1667, 0.238], ["N", 0.3333, 0.5, 0.238], ["N", 0.5, 0.8333, 0.238], ["N", 0.5, 0.3333, 0.238], ["N", 0.6667, 0.6667, 0.238], ["N", 0.8333, 1.0, 0.238], ["N", 0.6667, 0.1667, 0.238], ["N", 0.8333, 0.5, 0.238], ["N", 0.0, 0.8333, 0.238], ["N", 1.0, 0.3333, 0.238], ["H", 0.3333, 1.0, 0.26], ["H", 0.1667, 0.1667, 0.26], ["H", 0.3333, 0.5, 0.26], ["H", 0.5, 0.8333, 0.26], ["H", 0.6667, 0.6667, 0.26], ["H", 0.6667, 0.1667, 0.26], ["H", 0.8333, 0.5, 0.26], ["H", 0.0, 0.8333, 0.26], ["H", 1.0, 0.3333, 0.26], ["O", 0.6689, 0.0376, 0.7512], ["N", 0.4907, 0.2594, 0.908], ["Ga", 0.1646, 0.6479, 0.9408], ["Ge", 0.1091, 0.1348, 0.723], ["O", 0.3617, 0.8071, 0.8621], ["O", 0.2147, 0.1124, 0.6935], ["Ge", 0.9133, 0.0886, 0.6712], ["O", 0.8358, 0.1645, 0.6503], ["Ga", 0.4945, 0.0836, 0.8187], ["O", 0.6302, 0.5528, 0.8966], ["O", 0.8848, 0.6804, 0.7279], ["Ge", 0.8433, 0.5461, 0.9432], ["O", 0.8005, 0.8682, 0.9153], ["O", 0.6871, 0.6692, 0.7009], ["O", 0.6536, 0.3612, 0.7405], ["N", 0.635, 0.0555, 0.8378], ["O", 0.5766, 0.7357, 0.8742], ["N", 0.1764, 0.5182, 0.7013], ["O", 0.4148, 0.819, 0.7653], ["Ge", 0.8205, 0.0266, 0.7585], ["Ga", 0.769, 0.7934, 0.8768], ["O", 0.1627, 0.9337, 0.8703], ["Ga", 0.0351, 0.3528, 0.7212], ["O", 0.9612, 0.7246, 0.9214], ["Ga", 0.2232, 0.9964, 0.8321], ["O", 0.1761, 0.2996, 0.8007], ["O", 0.0507, 0.218, 0.6932], ["Ge", 0.2595, 0.8046, 0.7829], ["O", 0.0211, 0.6077, 0.8569], ["O", 0.6922, 0.312, 0.6419], ["O", 0.682, 0.3864, 0.9615], ["O", 0.8074, 0.4533, 0.9107], ["Ge", 0.1266, 0.986, 0.6674], ["Ge", 0.3588, 0.9886, 0.948], ["O", 0.1955, 0.5019, 0.8555], ["O", 0.0095, 0.9897, 0.9614], ["O", 0.2104, 0.8316, 0.9621], ["O", 0.8145, 0.9686, 0.8591], ["N", 0.4042, 0.1467, 0.8476], ["O", 0.0961, 0.4282, 0.7589], ["O", 0.0206, 0.9631, 0.7343], ["O", 0.6152, 0.8133, 0.6462], ["N", 0.4243, 0.4324, 0.8502], ["N", 0.4174, 0.5766, 0.7441], ["Ga", 0.543, 0.8998, 0.8707], ["Ga", 0.8523, 0.8295, 0.716], ["N", 0.6317, 0.7737, 0.8049], ["O", 0.1318, 0.6468, 0.9028], ["Ga", 0.2561, 0.4145, 0.7658], ["O", 0.3307, 0.9601, 0.9121], ["O", 0.3482, 0.5026, 0.9066], ["Ga", 0.0138, 0.4826, 0.7875], ["O", 0.4333, 0.561, 0.6856], ["Ge", 0.3594, 0.6291, 0.7116], ["Ga", 0.8318, 0.3386, 0.6687], ["Ge", 0.6467, 0.399, 0.8932], ["O", 0.0537, 0.4049, 0.922], ["Ga", 0.8519, 0.5632, 0.8382], ["Ge", 0.7159, 0.9559, 0.933], ["O", 0.496, 0.9963, 0.6432], ["Ga", 0.7811, 0.2539, 0.8425], ["O", 0.3885, 0.2153, 0.6466], ["Ga", 0.5113, 0.2226, 0.7194], ["O", 0.87, 0.401, 0.8171], ["O", 0.4303, 0.0533, 0.7385], ["O", 0.0016, 0.8267, 0.6841], ["O", 0.5272, 0.4982, 0.643], ["Ga", 0.7218, 0.9569, 0.8199], ["Ga", 0.221, 0.6734, 0.8411], ["Ge", 0.4796, 0.5471, 0.8803], ["Ga", 0.3853, 0.3703, 0.6674], ["O", 0.7937, 0.6962, 0.6439], ["O", 0.8721, 0.7182, 0.864], ["Ga", 0.5102, 0.3368, 0.8349], ["N", 0.4574, 0.4555, 0.9608], ["O", 0.8714, 0.338, 0.7085], ["Ge", 0.9469, 0.1434, 0.8717], ["Ga", 0.6978, 0.4312, 0.7791], ["O", 0.8469, 0.1304, 0.9529], ["Ga", 0.8312, 0.4765, 0.7239], ["O", 0.5691, 0.2774, 0.8025], ["O", 0.1635, 0.3088, 0.9582], ["O", 0.7211, 0.5575, 0.8127], ["N", 0.8948, 0.5191, 0.7649], ["O", 0.3456, 0.5416, 0.7982], ["Ge", 0.187, 0.5114, 0.6622], ["Ga", 0.2738, 0.4268, 0.8305], ["Ge", 0.0151, 0.2424, 0.9341], ["O", 0.1561, 0.8003, 0.7538], ["Ge", 0.7368, 0.7126, 0.7865], ["O", 0.2218, 0.3716, 0.648], ["N", 0.3072, 0.6757, 0.6458], ["Ga", 0.4623, 0.8328, 0.6626], ["O", 0.3598, 0.1434, 0.9624], ["N", 0.8994, 0.2761, 0.8728], ["N", 0.159, 0.6476, 0.8035], ["O", 0.0102, 0.4419, 0.6482], ["O", 0.9192, 0.7792, 0.7877], ["O", 0.8388, 0.515, 0.683], ["Ge", 0.3338, 0.4926, 0.9444], ["Ga", 0.5485, 0.5315, 0.7248], ["Ge", 0.9154, 0.6706, 0.6637], ["O", 0.6255, 0.9834, 0.906], ["O", 0.6521, 0.8422, 0.9615], ["O", 0.9656, 0.1657, 0.7418], ["O", 0.0119, 0.0354, 0.6473], ["N", 0.2949, 0.6174, 0.96], ["O", 0.4712, 0.359, 0.7034], ["Ga", 0.5221, 0.1662, 0.6569], ["O", 0.5992, 0.1799, 0.6913], ["Ga", 0.3617, 0.0936, 0.8856], ["O", 0.0806, 0.1749, 0.8476], ["Ge", 0.0484, 0.1278, 0.8097], ["Ge", 0.5013, 0.9448, 0.7342], ["Ga", 0.0497, 0.7519, 0.8844], ["Ge", 0.9773, 0.7116, 0.7599], ["Ga", 0.9123, 0.8364, 0.9408], ["O", 0.8084, 0.6665, 0.9633], ["O", 0.2432, 0.2729, 0.7418], ["O", 0.7599, 0.8443, 0.7519], ["N", 0.3241, 0.9377, 0.8088], ["Ga", 0.478, 0.6942, 0.7784], ["O", 0.6385, 0.5622, 0.7637], ["N", 0.874, 0.075, 0.7969], ["O", 0.0124, 0.1336, 0.9064], ["Ga", 0.4923, 0.3208, 0.9452], ["O", 0.1179, 0.022, 0.806], ["O", 0.813, 0.9505, 0.6932], ["O", 0.9873, 0.5496, 0.962], ["Ga", 0.0495, 0.4635, 0.8833], ["O", 0.2119, 0.95, 0.6414], ["O", 0.0168, 0.6724, 0.635], ["N", 0.4528, 0.8202, 0.7042], ["O", 0.5101, 0.0043, 0.9625], ["Ga", 0.6195, 0.6645, 0.664], ["O", 0.6923, 0.3843, 0.857]]}, "structure_after_r2scan": {"lattice_angstrom": [[9.567, 5.524, 0.0], [-9.567, 5.524, 0.0], [0.0, 0.0, 46.344]], "sites_fractional": [["Ga", 0.0041, 0.5137, 0.6087], ["Ga", 0.1576, 0.8302, 0.6076], ["Ga", 0.9998, 0.0041, 0.6044], ["Ga", 0.1732, 0.3392, 0.6069], ["Ga", 0.33, 0.6681, 0.6057], ["Ga", 0.3339, 0.1614, 0.6071], ["Ga", 0.5016, 0.4986, 0.6039], ["Ga", 0.658, 0.8303, 0.6059], ["Ga", 0.4968, 0.997, 0.6027], ["Ga", 0.6697, 0.3347, 0.6034], ["Ga", 0.831, 0.6713, 0.6044], ["Ga", 0.8336, 0.1701, 0.6065], ["N", 0.1664, 0.6697, 0.5908], ["N", 0.3324, 0.999, 0.5906], ["N", 0.1702, 0.1706, 0.5932], ["N", 0.3353, 0.5025, 0.5914], ["N", 0.497, 0.8318, 0.5906], ["N", 0.5006, 0.3309, 0.591], ["N", 0.6639, 0.6692, 0.5907], ["N", 0.8293, 0.0002, 0.5934], ["N", 0.6681, 0.1651, 0.591], ["N", 0.8338, 0.5031, 0.5919], ["N", 0.9967, 0.8387, 0.5911], ["N", 0.0025, 0.3363, 0.5934], ["Ga", 0.1663, 0.6671, 0.5497], ["Ga", 0.3326, 0.9998, 0.5494], ["Ga", 0.1684, 0.1682, 0.5501], ["Ga", 0.3334, 0.5007, 0.5496], ["Ga", 0.4991, 0.8324, 0.5491], ["Ga", 0.4998, 0.3325, 0.5494], ["Ga", 0.6663, 0.6672, 0.5491], ["Ga", 0.8322, 0.9999, 0.55], ["Ga", 0.6671, 0.1662, 0.5491], ["Ga", 0.8346, 0.5007, 0.5497], ["Ga", 0.0005, 0.834, 0.5494], ["Ga", 0.0008, 0.3344, 0.5507], ["N", 0.0, 0.5, 0.5356], ["N", 0.1667, 0.8333, 0.5356], ["N", 0.0, 0.0, 0.5356], ["N", 0.1667, 0.3333, 0.5356], ["N", 0.3333, 0.6667, 0.5356], ["N", 0.3333, 0.1667, 0.5356], ["N", 0.5, 0.5, 0.5356], ["N", 0.6667, 0.8333, 0.5356], ["N", 0.5, 0.0, 0.5356], ["N", 0.6667, 0.3333, 0.5356], ["N", 0.8333, 0.6667, 0.5356], ["N", 0.8333, 0.1667, 0.5356], ["Ga", 0.0, 0.5, 0.4933], ["Ga", 0.1667, 0.8333, 0.4933], ["Ga", 0.0, 0.0, 0.4933], ["Ga", 0.1667, 0.3333, 0.4933], ["Ga", 0.3333, 0.6667, 0.4933], ["Ga", 0.3333, 0.1667, 0.4933], ["Ga", 0.5, 0.5, 0.4933], ["Ga", 0.6667, 0.8333, 0.4933], ["Ga", 0.5, 0.0, 0.4933], ["Ga", 0.6667, 0.3333, 0.4933], ["Ga", 0.8333, 0.6667, 0.4933], ["Ga", 0.8333, 0.1667, 0.4933], ["N", 0.1667, 0.6667, 0.4795], ["N", 0.3333, 1.0, 0.4795], ["N", 0.1667, 0.1667, 0.4795], ["N", 0.3333, 0.5, 0.4795], ["N", 0.5, 0.8333, 0.4795], ["N", 0.5, 0.3333, 0.4795], ["N", 0.6667, 0.6667, 0.4795], ["N", 0.8333, 1.0, 0.4795], ["N", 0.6667, 0.1667, 0.4795], ["N", 0.8333, 0.5, 0.4795], ["N", 0.0, 0.8333, 0.4795], ["N", 1.0, 0.3333, 0.4795], ["Ga", 0.1667, 0.6667, 0.4373], ["Ga", 0.3333, 1.0, 0.4373], ["Ga", 0.1667, 0.1667, 0.4373], ["Ga", 0.3333, 0.5, 0.4373], ["Ga", 0.5, 0.8333, 0.4373], ["Ga", 0.5, 0.3333, 0.4373], ["Ga", 0.6667, 0.6667, 0.4373], ["Ga", 0.8333, 1.0, 0.4373], ["Ga", 0.6667, 0.1667, 0.4373], ["Ga", 0.8333, 0.5, 0.4373], ["Ga", 0.0, 0.8333, 0.4373], ["Ga", 1.0, 0.3333, 0.4373], ["N", 0.0, 0.5, 0.4235], ["N", 0.1667, 0.8333, 0.4235], ["N", 0.0, 0.0, 0.4235], ["N", 0.1667, 0.3333, 0.4235], ["N", 0.3333, 0.6667, 0.4235], ["N", 0.3333, 0.1667, 0.4235], ["N", 0.5, 0.5, 0.4235], ["N", 0.6667, 0.8333, 0.4235], ["N", 0.5, 0.0, 0.4235], ["N", 0.6667, 0.3333, 0.4235], ["N", 0.8333, 0.6667, 0.4235], ["N", 0.8333, 0.1667, 0.4235], ["Ga", 0.0, 0.5, 0.3813], ["Ga", 0.1667, 0.8333, 0.3813], ["Ga", 0.0, 0.0, 0.3813], ["Ga", 0.1667, 0.3333, 0.3813], ["Ga", 0.3333, 0.6667, 0.3813], ["Ga", 0.3333, 0.1667, 0.3813], ["Ga", 0.5, 0.5, 0.3813], ["Ga", 0.6667, 0.8333, 0.3813], ["Ga", 0.5, 0.0, 0.3813], ["Ga", 0.6667, 0.3333, 0.3813], ["Ga", 0.8333, 0.6667, 0.3813], ["Ga", 0.8333, 0.1667, 0.3813], ["N", 0.1667, 0.6667, 0.3674], ["N", 0.3333, 1.0, 0.3674], ["N", 0.1667, 0.1667, 0.3674], ["N", 0.3333, 0.5, 0.3674], ["N", 0.5, 0.8333, 0.3674], ["N", 0.5, 0.3333, 0.3674], ["N", 0.6667, 0.6667, 0.3674], ["N", 0.8333, 1.0, 0.3674], ["N", 0.6667, 0.1667, 0.3674], ["N", 0.8333, 0.5, 0.3674], ["N", 0.0, 0.8333, 0.3674], ["N", 1.0, 0.3333, 0.3674], ["H", 0.3333, 1.0, 0.3454], ["H", 0.1667, 0.1667, 0.3454], ["H", 0.3333, 0.5, 0.3454], ["H", 0.5, 0.8333, 0.3454], ["H", 0.6667, 0.6667, 0.3454], ["H", 0.6667, 0.1667, 0.3454], ["H", 0.8333, 0.5, 0.3454], ["H", 0.0, 0.8333, 0.3454], ["H", 1.0, 0.3333, 0.3454], ["Ga", 0.9987, 0.5049, 0.0008], ["Ga", 0.1699, 0.8311, 0.001], ["Ga", 0.0023, 0.9976, 0.9996], ["Ga", 0.169, 0.3311, 0.9991], ["Ga", 0.3311, 0.6619, 0.999], ["Ga", 0.335, 0.163, 0.0017], ["Ga", 0.4968, 0.4962, 0.9996], ["Ga", 0.6639, 0.8335, 0.0001], ["Ga", 0.5034, 0.9983, 0.0018], ["Ga", 0.6702, 0.3382, 0.0001], ["Ga", 0.8289, 0.6667, 0.003], ["Ga", 0.8339, 0.1613, 0.9976], ["N", 0.167, 0.6646, 0.0145], ["N", 0.3348, 0.9976, 0.0151], ["N", 0.1681, 0.1656, 0.0134], ["N", 0.3305, 0.496, 0.0143], ["N", 0.497, 0.8289, 0.0143], ["N", 0.5014, 0.3311, 0.0143], ["N", 0.6613, 0.6661, 0.0143], ["N", 0.8349, 0.0, 0.0134], ["N", 0.6735, 0.1701, 0.0125], ["N", 0.8334, 0.5015, 0.0152], ["N", 0.0022, 0.8312, 0.014], ["N", 0.9987, 0.3325, 0.0107], ["Ga", 0.1675, 0.6667, 0.0562], ["Ga", 0.3334, 0.9996, 0.0567], ["Ga", 0.167, 0.1668, 0.0558], ["Ga", 0.3331, 0.4998, 0.0559], ["Ga", 0.4991, 0.8318, 0.0561], ["Ga", 0.5004, 0.3336, 0.0561], ["Ga", 0.6649, 0.6665, 0.0562], ["Ga", 0.8334, 0.0001, 0.0557], ["Ga", 0.6683, 0.1677, 0.0556], ["Ga", 0.8333, 0.5, 0.0568], ["Ga", 0.0009, 0.8335, 0.0562], ["Ga", 0.9998, 0.3329, 0.0551], ["N", 0.0, 0.5, 0.0699], ["N", 0.1667, 0.8333, 0.0699], ["N", 0.0, 0.0, 0.0699], ["N", 0.1667, 0.3333, 0.0699], ["N", 0.3333, 0.6667, 0.0699], ["N", 0.3333, 0.1667, 0.0699], ["N", 0.5, 0.5, 0.0699], ["N", 0.6667, 0.8333, 0.0699], ["N", 0.5, 0.0, 0.0699], ["N", 0.6667, 0.3333, 0.0699], ["N", 0.8333, 0.6667, 0.0699], ["N", 0.8333, 0.1667, 0.0699], ["Ga", 0.0, 0.5, 0.1121], ["Ga", 0.1667, 0.8333, 0.1121], ["Ga", 0.0, 0.0, 0.1121], ["Ga", 0.1667, 0.3333, 0.1121], ["Ga", 0.3333, 0.6667, 0.1121], ["Ga", 0.3333, 0.1667, 0.1121], ["Ga", 0.5, 0.5, 0.1121], ["Ga", 0.6667, 0.8333, 0.1121], ["Ga", 0.5, 0.0, 0.1121], ["Ga", 0.6667, 0.3333, 0.1121], ["Ga", 0.8333, 0.6667, 0.1121], ["Ga", 0.8333, 0.1667, 0.1121], ["N", 0.1667, 0.6667, 0.1259], ["N", 0.3333, 1.0, 0.1259], ["N", 0.1667, 0.1667, 0.1259], ["N", 0.3333, 0.5, 0.1259], ["N", 0.5, 0.8333, 0.1259], ["N", 0.5, 0.3333, 0.1259], ["N", 0.6667, 0.6667, 0.1259], ["N", 0.8333, 1.0, 0.1259], ["N", 0.6667, 0.1667, 0.1259], ["N", 0.8333, 0.5, 0.1259], ["N", 0.0, 0.8333, 0.1259], ["N", 1.0, 0.3333, 0.1259], ["Ga", 0.1667, 0.6667, 0.1681], ["Ga", 0.3333, 1.0, 0.1681], ["Ga", 0.1667, 0.1667, 0.1681], ["Ga", 0.3333, 0.5, 0.1681], ["Ga", 0.5, 0.8333, 0.1681], ["Ga", 0.5, 0.3333, 0.1681], ["Ga", 0.6667, 0.6667, 0.1681], ["Ga", 0.8333, 1.0, 0.1681], ["Ga", 0.6667, 0.1667, 0.1681], ["Ga", 0.8333, 0.5, 0.1681], ["Ga", 0.0, 0.8333, 0.1681], ["Ga", 1.0, 0.3333, 0.1681], ["N", 0.0, 0.5, 0.1819], ["N", 0.1667, 0.8333, 0.1819], ["N", 0.0, 0.0, 0.1819], ["N", 0.1667, 0.3333, 0.1819], ["N", 0.3333, 0.6667, 0.1819], ["N", 0.3333, 0.1667, 0.1819], ["N", 0.5, 0.5, 0.1819], ["N", 0.6667, 0.8333, 0.1819], ["N", 0.5, 0.0, 0.1819], ["N", 0.6667, 0.3333, 0.1819], ["N", 0.8333, 0.6667, 0.1819], ["N", 0.8333, 0.1667, 0.1819], ["Ga", 0.0, 0.5, 0.2242], ["Ga", 0.1667, 0.8333, 0.2242], ["Ga", 0.0, 0.0, 0.2242], ["Ga", 0.1667, 0.3333, 0.2242], ["Ga", 0.3333, 0.6667, 0.2242], ["Ga", 0.3333, 0.1667, 0.2242], ["Ga", 0.5, 0.5, 0.2242], ["Ga", 0.6667, 0.8333, 0.2242], ["Ga", 0.5, 0.0, 0.2242], ["Ga", 0.6667, 0.3333, 0.2242], ["Ga", 0.8333, 0.6667, 0.2242], ["Ga", 0.8333, 0.1667, 0.2242], ["N", 0.1667, 0.6667, 0.238], ["N", 0.3333, 1.0, 0.238], ["N", 0.1667, 0.1667, 0.238], ["N", 0.3333, 0.5, 0.238], ["N", 0.5, 0.8333, 0.238], ["N", 0.5, 0.3333, 0.238], ["N", 0.6667, 0.6667, 0.238], ["N", 0.8333, 1.0, 0.238], ["N", 0.6667, 0.1667, 0.238], ["N", 0.8333, 0.5, 0.238], ["N", 0.0, 0.8333, 0.238], ["N", 1.0, 0.3333, 0.238], ["H", 0.3333, 1.0, 0.26], ["H", 0.1667, 0.1667, 0.26], ["H", 0.3333, 0.5, 0.26], ["H", 0.5, 0.8333, 0.26], ["H", 0.6667, 0.6667, 0.26], ["H", 0.6667, 0.1667, 0.26], ["H", 0.8333, 0.5, 0.26], ["H", 0.0, 0.8333, 0.26], ["H", 1.0, 0.3333, 0.26], ["O", 0.6627, 0.0436, 0.7509], ["N", 0.4885, 0.2673, 0.9072], ["Ga", 0.1654, 0.6488, 0.9404], ["Ge", 0.103, 0.1406, 0.7207], ["O", 0.3664, 0.8217, 0.8573], ["O", 0.2134, 0.1216, 0.6916], ["Ge", 0.9057, 0.0866, 0.6702], ["O", 0.8314, 0.1645, 0.649], ["Ga", 0.4907, 0.0908, 0.8183], ["O", 0.6318, 0.5624, 0.8956], ["O", 0.8828, 0.6842, 0.7264], ["Ge", 0.8446, 0.552, 0.9428], ["O", 0.8062, 0.8815, 0.9143], ["O", 0.6813, 0.6697, 0.7012], ["O", 0.6493, 0.3643, 0.7402], ["N", 0.6332, 0.0639, 0.8371], ["O", 0.5811, 0.7484, 0.873], ["N", 0.1711, 0.5182, 0.7018], ["O", 0.4075, 0.822, 0.7656], ["Ge", 0.8143, 0.0323, 0.7577], ["Ga", 0.7756, 0.8105, 0.8756], ["O", 0.1696, 0.9419, 0.8723], ["Ga", 0.0299, 0.3553, 0.7222], ["O", 0.9586, 0.7282, 0.9214], ["Ga", 0.2206, 0.0038, 0.833], ["O", 0.2025, 0.2865, 0.7986], ["O", 0.0421, 0.2189, 0.6912], ["Ge", 0.2547, 0.8184, 0.7823], ["O", 0.0178, 0.6127, 0.8576], ["O", 0.6909, 0.3099, 0.6427], ["O", 0.6838, 0.3891, 0.9611], ["O", 0.8061, 0.4594, 0.9102], ["Ge", 0.1243, 0.9911, 0.6664], ["Ge", 0.3651, 0.9905, 0.9475], ["O", 0.1919, 0.5087, 0.8555], ["O", 0.0108, 0.9924, 0.9609], ["O", 0.2138, 0.8361, 0.9613], ["O", 0.8259, 0.9866, 0.8578], ["N", 0.4023, 0.1535, 0.8475], ["O", 0.087, 0.4238, 0.761], ["O", 0.0185, 0.9692, 0.7319], ["O", 0.6101, 0.8113, 0.6457], ["N", 0.425, 0.4436, 0.8493], ["N", 0.412, 0.5785, 0.7455], ["Ga", 0.5422, 0.9095, 0.8699], ["Ga", 0.8451, 0.8318, 0.7162], ["N", 0.6293, 0.7825, 0.8043], ["O", 0.1379, 0.6595, 0.9027], ["Ga", 0.2515, 0.4156, 0.7661], ["O", 0.3519, 0.9673, 0.9113], ["O", 0.3516, 0.5124, 0.906], ["Ga", 0.0111, 0.4932, 0.7877], ["O", 0.428, 0.5638, 0.6863], ["Ge", 0.3542, 0.6306, 0.7127], ["Ga", 0.8384, 0.3454, 0.6679], ["Ge", 0.6452, 0.4076, 0.8928], ["O", 0.0562, 0.4168, 0.9218], ["Ga", 0.8518, 0.5727, 0.8381], ["Ge", 0.7177, 0.964, 0.9325], ["O", 0.4912, 0.9945, 0.6432], ["Ga", 0.7756, 0.2639, 0.8429], ["O", 0.3924, 0.2188, 0.6464], ["Ga", 0.5042, 0.2225, 0.7202], ["O", 0.8687, 0.4112, 0.8174], ["O", 0.4205, 0.0538, 0.7396], ["O", 0.0065, 0.8315, 0.6832], ["O", 0.5232, 0.4997, 0.6433], ["Ga", 0.7228, 0.9679, 0.8191], ["Ga", 0.2183, 0.6765, 0.8401], ["Ge", 0.483, 0.5588, 0.8793], ["Ga", 0.3828, 0.3684, 0.6679], ["O", 0.792, 0.6968, 0.6439], ["O", 0.8747, 0.7299, 0.8637], ["Ga", 0.5073, 0.3434, 0.8349], ["N", 0.4602, 0.4591, 0.9602], ["O", 0.8668, 0.3389, 0.7078], ["Ge", 0.9479, 0.162, 0.871], ["Ga", 0.696, 0.4376, 0.7787], ["O", 0.8494, 0.1385, 0.9523], ["Ga", 0.8261, 0.478, 0.7231], ["O", 0.5688, 0.2866, 0.8025], ["O", 0.1655, 0.3157, 0.9575], ["O", 0.725, 0.5697, 0.8121], ["N", 0.8908, 0.5228, 0.7639], ["O", 0.325, 0.5445, 0.7997], ["Ge", 0.1879, 0.5112, 0.6628], ["Ga", 0.2618, 0.4194, 0.8313], ["Ge", 0.0175, 0.2532, 0.9334], ["O", 0.1517, 0.801, 0.752], ["Ge", 0.7335, 0.7178, 0.7864], ["O", 0.2227, 0.3734, 0.6478], ["N", 0.3043, 0.676, 0.6457], ["Ga", 0.4591, 0.8321, 0.6631], ["O", 0.3643, 0.1447, 0.9619], ["N", 0.8921, 0.2877, 0.8737], ["N", 0.1482, 0.6651, 0.8036], ["O", 0.0126, 0.4433, 0.6477], ["O", 0.9163, 0.7888, 0.7848], ["O", 0.8401, 0.5183, 0.6821], ["Ge", 0.3395, 0.4999, 0.9436], ["Ga", 0.5425, 0.5333, 0.7253], ["Ge", 0.9174, 0.6754, 0.6634], ["O", 0.6294, 0.9914, 0.9053], ["O", 0.6618, 0.8476, 0.9609], ["O", 0.9558, 0.1666, 0.7395], ["O", 0.0057, 0.0355, 0.6464], ["N", 0.3001, 0.6241, 0.9593], ["O", 0.469, 0.3612, 0.7035], ["Ga", 0.5206, 0.1647, 0.6578], ["O", 0.5833, 0.1658, 0.6929], ["Ga", 0.3621, 0.0977, 0.8857], ["O", 0.0816, 0.2206, 0.8448], ["Ge", 0.0465, 0.1338, 0.8093], ["Ge", 0.4943, 0.948, 0.7343], ["Ga", 0.0496, 0.7595, 0.8847], ["Ge", 0.9732, 0.7144, 0.7586], ["Ga", 0.9065, 0.8388, 0.9406], ["O", 0.8058, 0.6689, 0.9631], ["O", 0.2338, 0.2864, 0.738], ["O", 0.7549, 0.8514, 0.7508], ["N", 0.3177, 0.9651, 0.8046], ["Ga", 0.4663, 0.6952, 0.7802], ["O", 0.6358, 0.5673, 0.7635], ["N", 0.8746, 0.0867, 0.7955], ["O", 0.0198, 0.1507, 0.9048], ["Ga", 0.4946, 0.3232, 0.9449], ["O", 0.0693, 0.9964, 0.8172], ["O", 0.8048, 0.9455, 0.6913], ["O", 0.9886, 0.5556, 0.9618], ["Ga", 0.0459, 0.4745, 0.8828], ["O", 0.2058, 0.9611, 0.6386], ["O", 0.0164, 0.675, 0.6344], ["N", 0.4466, 0.8215, 0.7047], ["O", 0.5151, 0.0046, 0.9625], ["Ga", 0.6158, 0.6654, 0.6645], ["O", 0.6894, 0.393, 0.8566]]}, "definitions": "The barrier for holes is the channel's valence edge less the insulator's, and that for electrons is the insulator's conduction edge less the channel's. By our own rule, the glass's valence edge passes over one filled level for every 20 anions, which in oxides usually puts it 0.2 to 0.7 eV under the highest, and with nitrogen can put it further. Its conduction edge passes over up to as many empty levels that are spread over fewer than ten atoms.", "run_times": ["r²SCAN and HSE06 on the channel's crystal (4 atoms): 11 s on 16 vCPUs (Intel Xeon).", "melt, quench and vibrations of the glass with PET-MAD, 6 runs (122 atoms): 2,228 to 2,553 s each on 4 vCPUs (AMD EPYC).", "r²SCAN relaxation of the glass in the DFT code, 6 runs (122 atoms): 348 to 610 s each on 16 vCPUs (Intel Xeon).", "levels of the glass in the DFT code, once with HSE06 and twice with dielectric-dependent PBE0, 6 runs (122 atoms): 679 to 1,600 s each on 16 vCPUs (Intel Xeon).", "melt and quench of the insulator on the channel with PET-MAD, 10 runs (304 atoms): 1,216 to 1,947 s each on 16 vCPUs (AMD EPYC).", "r²SCAN relaxation of the stack in the DFT code, 10 runs (394 atoms): 496 to 2,121 s each on 16 vCPUs (Intel Xeon)."]}